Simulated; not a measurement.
{"formula": "ZrTi4Rh", "space_group": "C2/m", "property": "relaxed structure and formation energy", "method": {"name": "r²SCAN", "program": "dft", "known_error": "On alloys and other crystals with few anions or none in our tests, it missed measured formation enthalpies by 0.05 eV per atom and volumes by 1.5% on average. Its competing phases and elements may have used any of our builds. Put on one zero, their energies agreed within 0.13 meV per atom in nine of ten, but about one magnetic run in fifty ended in another state."}, "notes": ["A learned potential took the relaxation's first steps, and DFT finished it. No distortion of lower symmetry was looked for, except any that an order of spins or orbitals brings, so the crystal may be unstable against one.", "The hull is built from a list of measured and predicted phases of these elements, in the same method. Most of those were relaxed by a learned potential and then loosely by DFT, which in a few left the potential's cell as it was.", "In our tests the cohesive energies of 22 transition metals missed by 0.4 eV per atom on average, and a compound carries its elements' errors in proportion.", "The states at the Fermi level are averaged over about 0.1 eV.", "A label such as Ti1 counts that element's sites, in the structure's order.", "The formation energy is relative to ω-Zr (lower in r²SCAN than its usual form), ω-Ti (lower in r²SCAN than its usual form) and fcc Rh.", "Our list of phases has no other structure of this formula, so none was compared."], "caution": "Some of these results are doubtful; see the notes after them.", "structure": {"cell": {"a": 9.755, "b": 4.573, "c": 5.539, "beta": 122.79}, "sites": [["Zr", "2a", 0, 0, 0], ["Ti", "4i", 0.3004, 0, 0.6612], ["Ti", "4i", 0.3435, 0, 0.1862], ["Rh", "2c", 0, 0, 0.5]], "relaxed_in": "r²SCAN", "before_relaxation": {"source": "a calculated one from the Alexandria database", "space_group": "C2/m", "cell": {"a": 9.783, "b": 4.554, "c": 5.589, "beta": 123.19}, "sites": [["Zr", "2a", 0, 0, 0], ["Ti", "4i", 0.3022, 0, 0.6601], ["Ti", "4i", 0.3431, 0, 0.1853], ["Rh", "2c", 0, 0, 0.5]]}}, "values": {"formation_energy_eV_per_atom": -0.284, "energy_above_hull_meV_per_atom": 67, "cohesive_energy_eV_per_atom": 5.26, "band_gap_eV": 0.0, "states_at_fermi_level_per_eV_per_atom": 0.86, "unenhanced_sommerfeld_coefficient_mJ_per_K2_per_mol_of_atoms": 2.03, "density_g_per_cm3": 6.17, "volume_Å3_per_atom": 17.31, "magnetic_order": "antiferromagnetic", "kind_of_order_is_decided_in_this_method": false, "net_moment_μB_per_formula_unit": 0.0, "dimensions_of_bonding": 3, "is_polar": false, "nearest_neighbours_Å": {"Ti–Rh": 2.56, "Ti–Ti": 2.7, "Zr–Rh": 2.77}, "neighbours": {"Zr": "2 Rh at 2.77 Å and 12 Ti at 2.92 to 3.22 Å", "Ti1": "1 Rh at 2.56 Å, 7 Ti at 2.70 to 3.10 Å and 3 Zr (2 at 2.93 and 1 at 3.22 Å)", "Ti2": "8 Ti at 2.70 to 3.15 Å, 2 Rh at 2.78 Å and 3 Zr (1 at 2.92 and 2 at 3.21 Å)", "Rh": "6 Ti (2 at 2.56 and 4 at 2.78 Å) and 2 Zr at 2.77 Å"}, "lowest_mixture_of_other_formulas": [{"formula": "Zr2Ti3Rh", "space_group": "R-3m", "share_of_atoms": 0.5, "formation_energy_eV_per_atom": -0.369, "structure_is_by_analogy": true}, {"formula": "Ti2Rh", "space_group": "I4/mmm", "share_of_atoms": 0.25, "formation_energy_eV_per_atom": -0.667, "structure_is_from": "the Materials Project"}, {"formula": "Ti", "share_of_atoms": 0.25}], "energy_above_that_mixture_meV_per_atom": 67}, "notes_on_the_results": {"notes": ["The magnetic order is undecided, since the lowest states are too close to rank with confidence. DFT often gives a metal weak moments that the real one lacks, so this one's may not be real."]}, "run_times": {"relaxation_and_ground_state": ["The learned potential PET-MAD, first guess at the structure, which DFT may not use (6 atoms): 14 s on 4 vCPUs (AMD EPYC).", "r²SCAN single point, 13 runs (6 atoms): from 12 s (480 k-points, light settings) to 54 s (480 k-points, spin-polarised, light settings) on 4 vCPUs (AMD EPYC), summing to 6.1 min.", "r²SCAN single point, 3 runs (spin-polarised): from 16 s to 25 s (both of those: 12 atoms, 240 k-points, light settings) on 16 vCPUs (AMD EPYC), summing to 65 s.", "r²SCAN relaxation, 4 runs (6 atoms, spin-polarised): from 21 s (384 k-points, 6 steps) to 46 s (864 k-points, 6 steps) on 16 vCPUs (AMD EPYC), summing to 2.0 min.", "r²SCAN single point with band energies (6 atoms, 864 k-points, bands at 546 k-points, spin-polarised): 35 s on 16 vCPUs (AMD EPYC).", "Together these used 84 vCPU-minutes."]}}